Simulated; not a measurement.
{"material": "amorphous SiO₂", "defect": "Pb in place of Si", "method": "These results are calculated by density functional theory, in the hybrid HSE06 unless a key names another functional. The film is modelled by 6 periodic cells, with no surface, which were chosen from 12 for a low energy, a wide gap and few dangling bonds. First the learned potential PET-MAD-S 1.6 quenched them from the melt at about 80 K/ps, with springs to keep hot anions from pairing. r²SCAN then aged each by keeping whichever of over 100 local disturbances lowered it, and r²SCAN+rVV10 relaxed it to zero stress. Plain r²SCAN then relaxed its atoms once more. Each site is a random Si atom of a cell. The film only relaxes about the defect, and isn't melted or annealed with it, so an impurity that was there during growth may be bonded otherwise. Our plane-wave PAW DFT code relaxed each charge at fixed volume and spin, first in r²SCAN (500 eV) from distorted starts and from the neighbouring charges' structures, and then in HSE06 (450 eV) from the best of those, at the k-point (¼, ¼, ¼), with Γ too for the band edges. Spin–orbit coupling and zero-point motion are left out. Charged cells have Kumagai and Oba's correction, and vertical levels that of Gake et al., both in our own code, with the film's dielectric constants from perturbation theory in r²SCAN, at Γ in one to three of its cells.", "known_error": "In our tests, mostly on vacancies, H and main-group guests in oxides and nitrides, a site's thermodynamic level in HSE06 moved by 0.05 eV in VASP at the same structures (root mean square), by 0.2 in a cell four times as large, and by 0.2 with 60% more starts, which moved a mean of six sites by 0.1. Most hardly moved, and a few by 1 eV or more. Those starts moved HSE06's vertical levels by 0.4 eV, and formation energies in both HSE06 and r²SCAN by 0.2, apart from two sites in Si₃N₄. Where we compared them, HSE06's gaps of such cells lay from about 1.5 eV under measured ones (SiO₂ and AlN) to about 1 over (Nb₂O₅), so whether a level near an edge is in a real film's gap isn't settled.", "check_against_measurements": "In HSE06, eleven vertical levels in amorphous oxides were 0.9 eV from measured absorption, photoemission and detrapping energies (root mean square), which misses our bar of 0.6, though an absorption also has the attraction that these leave out. The error in a change was 1.2 eV, against 2.1 for predicting none. HSE06's thermodynamic levels in two silicate glasses failed against redox potentials in melts: under 80% of pairs were in order, and changes were worse than predicting none. A melt compensates each charge and these cells don't, and the errors follow the defect's charge, by about 1 eV for each unit.", "warnings": ["Some of these results are doubtful; see the notes after them."], "definitions": "A level is the Fermi level at which two relaxed charges are equal in energy, whatever barrier lies between them. A vertical level keeps the atoms of its first charge, and has no attraction between electron and hole. Each method's edges are its own highest filled and lowest empty levels of the same cell with nothing added. They can be tail states, and they and the film's own traps can lie on the miscoordinated atoms that a fast quench leaves. U is the level at which a charge gains an electron less that at which it loses one. It is given only at sites where every carrier is on or beside the defect, and the spin on the Pb changes in both steps with no bond between anions made or broken, so its mean needn't be the difference of the mean levels. A carrier counts as spread if under about half of it lies in a sphere of 15 atoms' volume. So small a cell can't hold a shallow, hydrogen-like state. A state with no unpaired electron is spin-restricted. Each method has its own state of each charge, which is the lowest that it found, except that one with a spread carrier has to be 0.7 eV lower to count, and one with a carrier trapped elsewhere 0.5 eV. Charges that weren't tried can be lower, as the film itself can trap further carriers. A bond is any contact within 0.45 Å of the covalent radii's sum that no third atom bridges at over 80°. Formation energies have the Fermi level at the method's own valence edge, and exchange atoms with fcc Pb and Si. They leave out what the glass itself gained, where undoing the defect shows a gain. If the Pb held all the change, its formal valence would be the charge plus 4. An atom's spin or share is that in its Voronoi cell.", "charges_tried": ["+1", "0", "−1", "−2"], "site": "1 of 6", "place_angstrom": [9.43, 4.84, 6.08], "bonds_of_the_Si_that_was_there_in_r2scan": "O at 1.61, O at 1.61, O at 1.62, O at 1.62 Å", "the_host_cells_atoms_by_number_of_bonds_in_r2scan": {"O": {"2": 72}, "Si": {"4": 36}}, "structure_before_relaxing_made_from_the_r2scan_host": {"lattice_angstrom": [[11.376, -0.183, 0.083], [-0.183, 11.779, 0.377], [0.083, 0.377, 11.96]], "positions_angstrom": {"O1": [1.97, 9.82, 11.91], "O2": [2.3, 9.64, 4.19], "O3": [10.48, 2.21, 10.49], "O4": [1.3, 4.61, 3.98], "O5": [5.87, 3.27, 6.01], "O6": [4.55, 8.43, 3.78], "O7": [4.61, 11.02, 4.01], "O8": [11.03, 9.3, 10.87], "O9": [1.16, 7.24, 3.78], "O10": [1.61, 10.75, 9.49], "O11": [3.93, 6.27, 11.7], "O12": [4.97, 10.13, 6.44], "O13": [10.45, 5.49, 7.13], "O14": [9.49, 6.19, 12.12], "O15": [6.29, 6.56, 4.25], "O16": [8.74, 8.62, 4.32], "O17": [3.85, 6.69, 9.14], "O18": [0.23, 9.35, 2.57], "O19": [5.28, 1.68, 1.22], "O20": [6.49, 10.69, 10.13], "O21": [9.2, 9.83, 6.56], "O22": [8.81, 4.47, 2.39], "O23": [4.32, 10.02, 8.95], "O24": [0.41, 2.1, 4.07], "O25": [6.4, 5.69, 6.76], "O26": [2.71, 11.08, 7.15], "O27": [5.01, 6.68, 1.91], "O28": [6.47, 3.86, 8.61], "O29": [10.86, 10.85, 0.69], "O30": [0.01, 9.15, 5.22], "O31": [6.12, 5.9, 10.27], "O32": [1.33, 6.48, 8.06], "O33": [1.57, 1.25, 7.79], "O34": [4.58, 4.18, 1.63], "O35": [8.68, 10.7, 11.4], "O36": [2.53, 0.57, 12.23], "O37": [7.26, 2.81, 3.79], "O38": [0.4, 1.68, 1.44], "O39": [8.39, 0.94, 9.36], "O40": [8.34, 3.88, 6.79], "O41": [9.13, 7.06, 2.36], "O42": [0.98, 3.34, 6.29], "O43": [11.14, 4.56, 11.08], "O44": [3.51, 9.99, 1.9], "O45": [5.22, 8.38, 10.73], "O46": [10.27, 3.97, 5.01], "O47": [10.62, 11.44, 3.35], "O48": [2.98, 8.46, 7.41], "O49": [6.85, 8.41, 2.46], "O50": [8.49, 4.7, 10.19], "O51": [8.59, 6.02, 5.35], "O52": [1.84, 8.19, 9.87], "O53": [10.85, 8.11, 7.69], "O54": [10.34, 6.46, 9.56], "O55": [6.0, 0.86, 5.24], "O56": [10.48, 1.89, 7.87], "O57": [2.49, 5.82, 1.98], "O58": [6.36, 3.37, 11.1], "O59": [7.77, 2.43, 1.17], "O60": [2.82, 2.29, 1.79], "O61": [9.56, 1.97, 2.91], "O62": [0.11, 10.85, 7.28], "O63": [9.08, 9.69, 2.03], "O64": [10.58, 11.65, 9.97], "O65": [0.95, 3.55, 8.92], "O66": [7.04, 0.82, 11.59], "O67": [11.23, 5.51, 2.11], "O68": [4.67, 2.54, 3.69], "O69": [4.29, 10.86, 11.42], "O70": [7.08, 10.49, 5.05], "O71": [1.66, 2.88, 11.32], "O72": [7.17, 8.11, 6.27], "Si73": [8.43, 8.43, 2.76], "Si74": [10.99, 1.27, 2.9], "Si75": [2.52, 7.44, 8.6], "Si76": [9.83, 5.47, 10.72], "Si77": [10.29, 10.69, 11.25], "Si78": [1.83, 1.63, 0.7], "Si79": [5.08, 9.95, 10.34], "Si80": [6.75, 4.14, 7.05], "Si81": [5.96, 2.37, 4.67], "Si82": [3.73, 9.78, 3.46], "Si83": [5.6, 11.08, 5.29], "Si84": [8.33, 2.94, 2.59], "Si85": [7.11, 6.62, 5.65], "Si86": [11.09, 6.58, 8.14], "Si87": [2.96, 10.51, 0.49], "Si88": [1.41, 11.43, 8.04], "Si89": [4.35, 2.66, 2.11], "Si90": [10.75, 9.39, 6.72], "Si91": [0.4, 3.38, 10.44], "Si92": [3.75, 9.9, 7.46], "Si93": [4.8, 6.82, 10.46], "Si94": [0.4, 3.55, 4.8], "Si95": [1.25, 9.54, 10.5], "Si96": [0.92, 8.83, 3.95], "Si97": [9.98, 1.26, 9.28], "Si98": [6.57, 1.88, 0.26], "Si99": [9.66, 5.68, 1.75], "Si100": [1.19, 5.85, 2.94], "Si101": [0.66, 2.57, 7.66], "Si102": [8.03, 9.31, 5.59], "Si103": [5.67, 7.51, 3.1], "Si104": [7.53, 11.69, 10.82], "Si105": [10.56, 10.31, 2.19], "Si106": [3.94, 5.63, 1.33], "Si107": [6.88, 4.48, 10.05], "Pb108": [9.43, 4.84, 6.08]}}, "gap_in_hse06_ev": 7.56, "gap_in_r2scan_ev": 6.42, "levels": [{"charges": "+1/0", "above_valence_edge_in_hse06_ev": 0.35, "below_conduction_edge_in_hse06_ev": 7.21, "above_valence_edge_in_r2scan_ev": -0.42}, {"charges": "0/−1", "above_valence_edge_in_hse06_ev": 4.05, "below_conduction_edge_in_hse06_ev": 3.52, "above_valence_edge_in_r2scan_ev": 2.98}, {"charges": "−1/−2", "above_valence_edge_in_hse06_ev": 4.45, "below_conduction_edge_in_hse06_ev": 3.11, "above_valence_edge_in_r2scan_ev": 3.64}], "vertical_levels": [{"from_charge": "+1", "to_charge": "0", "above_valence_edge_in_hse06_ev": 2.69, "below_conduction_edge_in_hse06_ev": 4.87}, {"from_charge": "0", "to_charge": "−1", "above_valence_edge_in_hse06_ev": 5.7, "below_conduction_edge_in_hse06_ev": 1.86}, {"from_charge": "−1", "to_charge": "0", "above_valence_edge_in_hse06_ev": 2.48, "below_conduction_edge_in_hse06_ev": 5.08}, {"from_charge": "−1", "to_charge": "−2", "above_valence_edge_in_hse06_ev": 6.22, "below_conduction_edge_in_hse06_ev": 1.34}, {"from_charge": "−2", "to_charge": "−1", "above_valence_edge_in_hse06_ev": 2.92, "below_conduction_edge_in_hse06_ev": 4.64}], "u_by_charge_in_hse06_ev": {"−1": 0.41}, "states_in_hse06": [{"charge": "+1", "unpaired_electrons": 1, "carriers": "on or beside the defect", "lowest_of_the_charges_tried_at_fermi_levels": "below 0.35 eV", "formation_energy_in_r2scan_ev": 8.23, "correction_included_in_hse06_ev": 0.6, "bonds_of_the_added_Pb": "O at 2.06, O at 2.09, O at 2.40 Å", "new_bonds_between_anions": ["O40–O51 at 1.46 Å"], "atoms_with_most_spin": [{"atom": "Pb108", "spin": 0.29}, {"atom": "O46", "spin": 0.27, "from_the_added_atom_angstrom": 2.1, "bonds": "Si at 1.63, Pb at 2.09 Å"}, {"atom": "O13", "spin": 0.24, "from_the_added_atom_angstrom": 2.1, "bonds": "Si at 1.61, Pb at 2.06 Å"}], "other_minima": [{"uncorrected_energy_over_this_in_hse06_ev": 0.38, "unpaired_electrons": 1}, {"uncorrected_energy_over_this_in_hse06_ev": 0.47, "unpaired_electrons": 1}], "unpaired_electrons_tried_in_either_method": [1], "starts": {"HSE06": 3, "r²SCAN": 15}, "largest_force_ev_per_angstrom": 0.033, "relaxed_positions_of_atoms_that_moved_over_0.15_angstrom": {"O1": [1.94, 10.01, 11.83], "O2": [2.41, 9.27, 4.14], "O4": [1.4, 4.47, 3.92], "O5": [5.73, 3.22, 5.93], "O6": [4.41, 8.58, 2.59], "O7": [4.63, 10.74, 4.07], "O9": [0.96, 7.03, 3.85], "O10": [1.47, 10.68, 9.29], "O11": [4.14, 6.54, 11.88], "O12": [5.02, 10.14, 6.59], "O13": [10.26, 5.94, 7.27], "O15": [5.6, 7.37, 4.59], "O16": [8.54, 8.22, 4.53], "O17": [3.79, 6.62, 9.29], "O19": [5.24, 1.61, 1.04], "O23": [4.19, 10.27, 9.07], "O24": [0.46, 1.97, 3.99], "O25": [5.57, 5.77, 6.77], "O27": [5.17, 6.12, 2.33], "O28": [6.57, 3.96, 8.46], "O29": [10.76, 10.71, 0.8], "O32": [1.28, 6.58, 8.17], "O34": [4.33, 3.99, 1.34], "O36": [2.47, 0.8, 11.72], "O38": [0.36, 1.54, 1.34], "O40": [7.85, 4.77, 6.33], "O41": [9.36, 6.88, 2.59], "O43": [11.15, 4.76, 10.89], "O44": [3.03, 10.68, 2.0], "O45": [5.3, 8.45, 10.57], "O46": [10.31, 3.8, 4.81], "O48": [3.1, 8.45, 7.56], "O49": [6.96, 8.01, 2.41], "O50": [8.51, 4.84, 10.11], "O51": [7.58, 5.72, 5.26], "O53": [11.08, 8.44, 7.87], "O54": [10.27, 6.78, 9.67], "O58": [6.46, 3.34, 10.96], "O60": [2.77, 2.03, 1.8], "O61": [9.55, 1.82, 2.82], "O62": [0.08, 11.08, 7.02], "O63": [9.07, 9.52, 2.32], "O64": [10.64, 11.73, 10.15], "O67": [11.32, 5.31, 2.02], "O68": [4.73, 2.49, 3.54], "O69": [4.37, 10.81, 11.62], "O70": [7.06, 10.31, 5.11], "O71": [1.6, 3.2, 11.43], "O72": [7.11, 8.04, 6.62], "Si73": [8.47, 8.18, 2.91], "Si76": [9.8, 5.63, 10.69], "Si80": [6.33, 4.33, 6.93], "Si82": [3.62, 9.84, 3.22], "Si85": [6.39, 6.82, 5.86], "Si86": [11.09, 6.88, 8.28], "Si87": [2.88, 10.76, 0.39], "Si89": [4.29, 2.52, 1.97], "Si91": [0.42, 3.55, 10.39], "Si94": [0.46, 3.41, 4.72], "Si96": [0.94, 8.66, 3.97], "Si99": [9.74, 5.55, 1.75], "Si100": [1.23, 5.71, 2.9], "Si102": [7.96, 9.14, 5.74], "Si103": [5.53, 7.52, 2.97], "Si105": [10.55, 10.17, 2.3], "Pb108": [9.98, 5.82, 5.23]}}, {"charge": "0", "unpaired_electrons": 0, "lowest_of_the_charges_tried_at_fermi_levels": "above 0.35 eV and below 4.05 eV", "formation_energy_in_r2scan_ev": 7.81, "bonds_of_the_added_Pb": "O at 1.99, O at 2.00, O at 2.01, O at 2.03 Å", "unpaired_electrons_tried_in_either_method": [0], "starts": {"HSE06": 1, "r²SCAN": 9}, "largest_force_ev_per_angstrom": 0.016, "relaxed_positions_of_atoms_that_moved_over_0.15_angstrom": {"O1": [1.94, 10.03, 11.83], "O2": [2.4, 9.34, 4.13], "O4": [1.36, 4.49, 3.89], "O6": [4.38, 8.58, 2.6], "O7": [4.66, 10.75, 4.05], "O9": [0.99, 7.09, 3.8], "O10": [1.5, 10.74, 9.32], "O11": [4.02, 6.54, 11.88], "O13": [10.59, 6.14, 6.75], "O15": [5.48, 7.29, 4.62], "O16": [8.77, 8.45, 4.44], "O19": [5.19, 1.56, 1.1], "O22": [8.88, 4.38, 2.28], "O23": [4.21, 10.24, 9.04], "O24": [0.46, 1.98, 3.97], "O25": [6.0, 5.71, 6.76], "O27": [5.19, 6.16, 2.26], "O28": [6.17, 3.94, 8.65], "O34": [4.35, 4.0, 1.35], "O36": [2.47, 0.84, 11.73], "O38": [0.34, 1.57, 1.33], "O40": [8.08, 3.96, 7.01], "O41": [9.32, 6.93, 2.43], "O43": [11.09, 4.75, 10.81], "O44": [3.06, 10.71, 1.98], "O46": [10.27, 3.78, 4.66], "O48": [3.09, 8.46, 7.53], "O49": [6.93, 8.09, 2.54], "O51": [7.7, 5.98, 4.8], "O53": [11.11, 8.45, 7.89], "O54": [10.13, 6.57, 9.36], "O55": [6.01, 0.8, 5.1], "O59": [7.63, 2.4, 1.25], "O60": [2.75, 2.08, 1.82], "O62": [0.09, 11.1, 7.07], "O63": [9.05, 9.54, 2.14], "O67": [11.31, 5.36, 1.97], "O68": [4.74, 2.54, 3.56], "O69": [4.35, 10.87, 11.58], "O71": [1.59, 3.23, 11.43], "O72": [7.22, 8.03, 6.46], "Si73": [8.49, 8.22, 2.87], "Si76": [9.73, 5.57, 10.57], "Si78": [1.76, 1.72, 0.59], "Si80": [6.47, 4.17, 7.08], "Si82": [3.62, 9.85, 3.21], "Si85": [6.57, 6.75, 5.68], "Si86": [11.11, 6.84, 8.1], "Si87": [2.87, 10.79, 0.39], "Si89": [4.28, 2.54, 2.01], "Si91": [0.41, 3.54, 10.37], "Si94": [0.42, 3.44, 4.68], "Si102": [8.06, 9.19, 5.68], "Si103": [5.51, 7.52, 3.02], "Pb108": [9.22, 5.06, 5.77]}}, {"charge": "−1", "unpaired_electrons": 1, "carriers": "on or beside the defect", "lowest_of_the_charges_tried_at_fermi_levels": "above 4.05 eV and below 4.45 eV", "formation_energy_in_r2scan_ev": 10.79, "correction_included_in_hse06_ev": 0.22, "bonds_of_the_added_Pb": "O at 2.09, O at 2.12, O at 2.13, O at 2.23 Å", "atoms_with_most_spin": [{"atom": "Pb108", "spin": 0.37}, {"atom": "O51", "spin": 0.22, "from_the_added_atom_angstrom": 2.2, "bonds": "Si at 1.60, Pb at 2.23 Å"}, {"atom": "O46", "spin": 0.15, "from_the_added_atom_angstrom": 2.1, "bonds": "Si at 1.59, Pb at 2.12 Å"}, {"atom": "O13", "spin": 0.13, "from_the_added_atom_angstrom": 2.1, "bonds": "Si at 1.57, Pb at 2.13 Å"}], "unpaired_electrons_tried_in_either_method": [1], "starts": {"HSE06": 1, "r²SCAN": 13}, "largest_force_ev_per_angstrom": 0.018, "relaxed_positions_of_atoms_that_moved_over_0.15_angstrom": {"O1": [1.93, 10.09, 11.89], "O2": [2.33, 9.47, 4.14], "O4": [1.19, 4.52, 3.92], "O6": [4.25, 8.63, 2.56], "O7": [4.67, 10.73, 4.09], "O10": [1.5, 10.72, 9.36], "O11": [4.1, 6.6, 11.96], "O12": [5.03, 10.2, 6.62], "O13": [10.67, 5.89, 6.94], "O15": [5.23, 7.55, 4.72], "O16": [8.74, 8.45, 4.47], "O17": [3.86, 6.65, 9.35], "O18": [0.15, 9.22, 2.62], "O20": [6.46, 10.84, 10.11], "O21": [9.21, 9.68, 6.67], "O23": [4.2, 10.26, 9.09], "O24": [0.49, 1.96, 3.94], "O25": [5.76, 5.76, 6.71], "O27": [5.12, 6.22, 2.41], "O28": [6.25, 4.01, 8.57], "O29": [10.74, 10.72, 0.78], "O31": [6.14, 5.92, 10.43], "O32": [1.35, 6.55, 8.33], "O34": [4.46, 4.04, 1.37], "O36": [2.55, 0.89, 11.69], "O38": [0.42, 1.51, 1.31], "O40": [8.09, 4.35, 6.84], "O43": [11.1, 4.74, 10.84], "O44": [3.06, 10.84, 2.02], "O45": [5.34, 8.48, 10.65], "O46": [10.15, 3.56, 4.81], "O48": [3.12, 8.45, 7.61], "O49": [6.8, 8.23, 2.62], "O51": [7.31, 6.07, 4.58], "O52": [2.0, 8.28, 10.08], "O53": [11.17, 8.38, 7.89], "O54": [10.18, 6.64, 9.47], "O61": [9.58, 1.83, 2.69], "O62": [0.06, 11.05, 7.11], "O63": [8.98, 9.57, 2.19], "O68": [4.77, 2.54, 3.57], "O69": [4.38, 10.85, 11.64], "O70": [7.11, 10.36, 5.18], "O71": [1.61, 3.27, 11.42], "O72": [7.14, 8.01, 6.46], "Si73": [8.38, 8.26, 2.91], "Si74": [11.02, 1.16, 2.8], "Si75": [2.58, 7.47, 8.8], "Si76": [9.74, 5.58, 10.59], "Si78": [1.82, 1.75, 0.57], "Si80": [6.51, 4.32, 6.99], "Si82": [3.58, 9.92, 3.23], "Si85": [6.36, 6.81, 5.64], "Si86": [11.15, 6.77, 8.15], "Si87": [2.9, 10.83, 0.42], "Si91": [0.42, 3.55, 10.37], "Si93": [4.88, 6.92, 10.59], "Si94": [0.32, 3.39, 4.71], "Si102": [8.02, 9.15, 5.73], "Si103": [5.39, 7.63, 3.1], "Si105": [10.47, 10.17, 2.27], "Si106": [3.99, 5.57, 1.46], "Pb108": [9.25, 5.37, 5.44]}}, {"charge": "−2", "unpaired_electrons": 0, "carriers": "on or beside the defect", "lowest_of_the_charges_tried_at_fermi_levels": "above 4.45 eV", "formation_energy_in_r2scan_ev": 14.43, "correction_included_in_hse06_ev": 1.17, "bonds_of_the_added_Pb": "O at 2.13, O at 2.19, O at 2.19 Å", "unpaired_electrons_tried_in_either_method": [0, 2], "starts": {"HSE06": 1, "r²SCAN": 27}, "largest_force_ev_per_angstrom": 0.029, "relaxed_positions_of_atoms_that_moved_over_0.15_angstrom": {"O1": [1.96, 10.05, 11.92], "O2": [2.32, 9.48, 4.14], "O6": [4.29, 8.49, 2.65], "O7": [4.68, 10.72, 4.11], "O11": [4.2, 6.7, 12.02], "O12": [5.04, 10.28, 6.68], "O13": [10.69, 5.72, 7.09], "O15": [4.91, 7.84, 4.93], "O16": [8.68, 8.51, 4.45], "O17": [3.91, 6.65, 9.41], "O18": [0.14, 9.24, 2.62], "O19": [5.27, 1.66, 1.05], "O20": [6.46, 10.89, 10.09], "O21": [9.21, 9.6, 6.71], "O23": [4.18, 10.3, 9.12], "O24": [0.52, 1.97, 3.92], "O25": [5.63, 5.82, 6.69], "O27": [5.0, 6.14, 2.57], "O28": [6.33, 4.09, 8.51], "O29": [10.74, 10.73, 0.77], "O31": [6.2, 5.94, 10.43], "O32": [1.43, 6.52, 8.34], "O34": [4.38, 4.08, 1.3], "O36": [2.56, 0.83, 11.73], "O38": [0.43, 1.51, 1.3], "O40": [8.0, 4.6, 6.6], "O42": [1.01, 3.22, 6.18], "O43": [11.13, 4.71, 10.88], "O44": [3.13, 10.74, 2.05], "O45": [5.41, 8.51, 10.61], "O46": [10.18, 3.59, 4.86], "O48": [3.19, 8.45, 7.65], "O49": [6.72, 8.35, 2.61], "O50": [8.5, 4.77, 10.06], "O51": [6.72, 6.51, 4.29], "O52": [2.01, 8.26, 10.09], "O53": [11.22, 8.3, 7.85], "O54": [10.29, 6.67, 9.54], "O58": [6.46, 3.32, 10.94], "O59": [7.69, 2.57, 1.18], "O60": [2.82, 2.12, 1.78], "O61": [9.61, 1.89, 2.67], "O62": [0.04, 11.0, 7.16], "O63": [8.95, 9.62, 2.18], "O66": [7.19, 0.85, 11.65], "O68": [4.78, 2.6, 3.52], "O69": [4.41, 10.83, 11.66], "O70": [7.13, 10.43, 5.26], "O71": [1.65, 3.2, 11.39], "O72": [7.09, 8.04, 6.49], "Si73": [8.28, 8.33, 2.89], "Si75": [2.63, 7.46, 8.83], "Si76": [9.8, 5.59, 10.61], "Si78": [1.84, 1.71, 0.57], "Si80": [6.48, 4.43, 6.91], "Si82": [3.65, 9.8, 3.26], "Si85": [6.09, 7.0, 5.69], "Si86": [11.22, 6.69, 8.18], "Si87": [2.93, 10.78, 0.46], "Si91": [0.45, 3.52, 10.36], "Si92": [3.78, 9.96, 7.6], "Si93": [4.94, 6.94, 10.62], "Si94": [0.32, 3.41, 4.71], "Si102": [8.0, 9.16, 5.75], "Si103": [5.49, 7.49, 3.35], "Si105": [10.45, 10.19, 2.27], "Si106": [3.96, 5.62, 1.49], "Pb108": [9.4, 5.59, 5.32]}}], "notes_on_the_results": {"warnings": ["HSE06 often shares a hole between two O in silica, as at five of our six sites of Al there, where spin resonance finds it on one."]}}